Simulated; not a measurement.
{"formula": "LaNiAuSn2", "space_group": "P4/nmm", "property": "relaxed structure and formation energy", "method": {"name": "r²SCAN", "program": "dft", "known_error": "On alloys and other crystals with few anions or none in our tests, it missed measured formation enthalpies by 0.05 eV per atom and volumes by 1.5% on average. Its competing phases and elements may have used any of our builds. Put on one zero, their energies agreed within 0.13 meV per atom in nine of ten, but about one magnetic run in fifty ended in another state."}, "notes": ["A learned potential took the relaxation's first steps, and DFT finished it. No distortion of lower symmetry was looked for, except any that an order of spins or orbitals brings, so the crystal may be unstable against one.", "The values with spin–orbit coupling rest on a further run, with no atom moved. All the others leave it out.", "The hull is built from a list of measured and predicted phases of these elements, in the same method. Most of those were relaxed by a learned potential and then loosely by DFT, which in a few left the potential's cell as it was.", "In our tests the cohesive energies of 22 transition metals missed by 0.4 eV per atom on average, and a compound carries its elements' errors in proportion.", "The states at the Fermi level are averaged over about 0.1 eV.", "A label such as Sn1 counts that element's sites, in the structure's order.", "The formation energy is relative to double hcp La, ferromagnetic fcc Ni, fcc Au and grey Sn.", "Our list of phases has no other structure of this formula, so none was compared.", "r²SCAN puts grey tin, the reference for Sn, about 0.1 eV per atom too far below white tin, the metal (against the real difference in Mehl et al., arXiv:2010.07168). So a metal's formation energy can be about 0.1 eV too high for each Sn atom, as our fit to measured intermetallics also finds, with a wide scatter. That changes its energy above the hull only where elemental Sn is a competing phase."], "structure": {"origin_choice": 2, "cell": {"a": 4.586, "c": 10.45}, "sites": [["La", "2c", 0.25, 0.25, 0.2518], ["Ni", "2c", 0.25, 0.25, 0.611], ["Au", "2a", 0.75, 0.25, 0], ["Sn", "2b", 0.75, 0.25, 0.5], ["Sn", "2c", 0.25, 0.25, 0.8481]], "relaxed_in": "r²SCAN", "before_relaxation": {"source": "a calculated one from the Open Quantum Materials Database", "space_group": "P2_1/m", "cell": {"a": 4.615, "b": 4.611, "c": 10.523, "beta": 90.44}, "sites": [["La", "2e", 0.2418, 0.25, 0.2533], ["Ni", "2e", 0.2503, 0.25, 0.611], ["Au", "2e", 0.7671, 0.25, 0.0002], ["Sn", "2e", 0.2664, 0.25, 0.8471], ["Sn", "2e", 0.7486, 0.25, 0.5]]}}, "values": {"formation_energy_eV_per_atom": -0.671, "energy_above_hull_meV_per_atom": 0, "cohesive_energy_eV_per_atom": 4.38, "band_gap_eV": 0.0, "states_at_fermi_level_per_eV_per_atom": 0.38, "unenhanced_sommerfeld_coefficient_mJ_per_K2_per_mol_of_atoms": 0.9, "density_g_per_cm3": 9.55, "volume_Å3_per_atom": 21.98, "magnetic_order": "none", "formation_energy_with_spin_orbit_eV_per_atom": -0.675, "band_gap_with_spin_orbit_eV": 0.0, "states_at_fermi_level_with_spin_orbit_per_eV_per_atom": 0.38, "dimensions_of_bonding": 3, "is_polar": false, "nearest_neighbours_Å": {"Ni–Sn": 2.48, "Au–Sn": 2.79, "La–Sn": 3.41}, "neighbours": {"La": "8 Sn (4 at 3.41 and 4 at 3.46 Å), 4 Au at 3.49 Å and 4 Ni at 3.55 Å", "Ni": "5 Sn (1 at 2.48 and 4 at 2.57 Å) and 4 La at 3.55 Å", "Au": "4 Sn at 2.79 Å, 4 Au at 3.24 Å and 4 La at 3.49 Å", "Sn1": "4 Ni at 2.57 Å, 4 Sn at 3.24 Å and 4 La at 3.46 Å", "Sn2": "1 Ni at 2.48 Å, 4 Au at 2.79 Å and 4 La at 3.41 Å"}, "shortest_distances_of_other_pairs_Å": {"Ni–Ni": 3.99}, "lowest_mixture_of_other_formulas": [{"formula": "LaAuSn", "space_group": "P6_3mc", "share_of_atoms": 0.508, "formation_energy_eV_per_atom": -0.956, "structure_is_from": "the Materials Project"}, {"formula": "Ni6Sn5", "space_group": "C2/c", "share_of_atoms": 0.339, "formation_energy_eV_per_atom": -0.226, "structure_is_from": "our own calculations"}, {"formula": "LaAu2Sn2", "space_group": "P2_1/m", "share_of_atoms": 0.077, "formation_energy_eV_per_atom": -0.669, "structure_is_from": "our own calculations"}, {"formula": "LaNiSn3", "space_group": "Cmmm", "share_of_atoms": 0.077, "formation_energy_eV_per_atom": -0.586, "structure_is_from": "OQMD"}], "energy_above_that_mixture_meV_per_atom": -12}, "notes_on_the_results": {"notes": ["The crystal's relaxation began in space group P2_1/m with 10 atoms in the primitive cell, and ended within 0.03 Å of the higher symmetry of space group P4/nmm.", "The relaxed crystal is itself among the listed phases, one from OQMD.", "No lower state came from starting with parallel or opposed spins."]}, "run_times": {"relaxation_and_ground_state": ["The learned potential PET-OMat, first guess at the structure, which DFT may not use (10 atoms): 10 s on 4 vCPUs (AMD EPYC).", "r²SCAN single point, 8 runs (10 atoms): from 14 s (144 k-points, light settings) to 40 s (168 k-points, spin-polarised, light settings) on 4 vCPUs (AMD EPYC), summing to 2.9 min.", "r²SCAN single point, 4 runs (20 atoms, spin-polarised, light settings): from 15 s to 25 s (both of those: 72 k-points) on 16 vCPUs (AMD EPYC), summing to 79 s.", "r²SCAN relaxation, 2 runs (10 atoms): 17 s (168 k-points, 7 steps) and 21 s (384 k-points, 4 steps) on 16 vCPUs (AMD EPYC).", "r²SCAN single point with band energies (10 atoms, 196 k-points, bands at 198 k-points): 14 s on 16 vCPUs (AMD EPYC).", "r²SCAN single point with density of states (10 atoms, 147 k-points, 1,176-point k-mesh for the density of states): 12 s on 16 vCPUs (AMD EPYC).", "r²SCAN+SOC single point with density of states (10 atoms, 147 k-points, 1,176-point k-mesh for the density of states): 57 s on 16 vCPUs (AMD EPYC).", "Together these used 66 vCPU-minutes."]}}